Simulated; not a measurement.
{"formula": "Mg2Pd4Pt3", "space_group": "C2/m", "property": "plasma frequency and Fermi velocity", "method": {"name": "r²SCAN", "program": "The DFT code and BoltzTraP2 26.3.1", "known_error": "In our tests on 28 metals, its plasma frequencies missed the measured ones by 13% in the median and were mostly too high, most of all in the magnets Fe and FeSn, at 1.7 and 2.6 times the measured."}, "notes": ["BoltzTraP2 interpolated the bands from 3588 irreducible k-points. The sums over the Fermi surface are at 300 K, without spin–orbit coupling. The plasma frequency is Drude's, unscreened. All electrons are taken to have one mean free path λ, which isn't calculated. Correlations that make electrons heavier are left out."], "structure": {"cell": {"a": 8.658, "b": 3.984, "c": 8.306, "beta": 106.79}, "sites": [["Mg", "4i", 0.3344, 0, 0.7798], ["Pd", "4i", 0.0034, 0, 0.667], ["Pd", "4i", 0.3332, 0, 0.1095], ["Pt", "2a", 0, 0, 0], ["Pt", "4i", 0.3335, 0, 0.4494]], "relaxed_in": "r²SCAN", "starting_structure": "a calculated one from the Alexandria database"}, "values": {"plasma_frequency_eV": 3.07, "rms_fermi_velocity_1e5_m_per_s": 2.57, "resistivity_times_mean_free_path_1e-16_ohm_m2": 16.5, "lowest_plasma_frequency_eV": 2.73, "highest_plasma_frequency_eV": 3.55, "resistivity_times_mean_free_path_along_best_axis_1e-16_ohm_m2": 13.7, "resistivity_times_mean_free_path_along_worst_axis_1e-16_ohm_m2": 20.8}, "ground_state": {"method": "r²SCAN", "program": "dft", "energy_above_hull_meV_per_atom": 36, "magnetic_order": "none"}, "notes_on_the_results": {"notes": ["The plasma frequency is 3.55 eV at 3° from c, 2.87 along b and 2.73 at 3° from the normal to the bc plane, with a root mean square of 3.07. On their own k-mesh, these sums have 0.83 states per eV and atom at the Fermi level.", "The resistivity times λ is 13.7 × 10⁻¹⁶ Ω m² at 5° from c, 16.3 along b and 20.8 at 5° from the normal to the bc plane, with a harmonic mean of 16.5."]}, "run_times": {"this_property": ["r²SCAN single point with band energies, 11 runs (9 atoms, 320 k-points): from 13 s (bands at 164 k-points) to 26 s (bands at 897 k-points) on 16 vCPUs (AMD EPYC), summing to 3.4 min.", "BoltzTraP2, band interpolation and Boltzmann transport, 3 runs (9 atoms, 7 bands): from 5 s (164 irreducible k-points) to 10 s (1,214 irreducible k-points) on 4 vCPUs (AMD EPYC), summing to 20 s.", "BoltzTraP2, band interpolation and Boltzmann transport (9 atoms, 7 bands, 3,588 irreducible k-points): 26 s on 32 vCPUs (AMD EPYC).", "Together these used 69 vCPU-minutes."]}}